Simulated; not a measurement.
{"formula": "Pd2TiSi", "space_group": "Cmcm", "property": "optical response and colour of a metal", "method": {"name": "r²SCAN", "program": "dft", "known_error": "In our tests on 21 metals, its reflectance near 633 nm missed the measured one by 4 percentage points in the median, but by 19 to 28 in copper, TiN and AuAl₂, and in an earlier test by 38 in VN."}, "notes": ["The spectrum is that of independent particles, without local fields or spin–orbit coupling. The free electrons' damping isn't calculated, but taken as 0.1 eV. The transitions between bands are smeared by 0.1 eV, and their lifetimes, which would smooth peaks and dips, are left out.", "A reflectance is a flat surface's at normal incidence, and the colour is that of its mirror reflection in daylight. They and ε are means over polarisations. The film is free-standing and has that mean ε, and the sunlight is AM1.5G. The sphere is far smaller than the wavelength, and a value for a range is a mean over photon energy.", "The lowest plasmon is taken as the first energy at which ε₁ rises through zero with an ε₂ under 2, or under 5 if that zero is sharp. The strongest peak of energy loss can lie far higher. Over 8 eV ε₁ often grazes zero, so the plasmon can be many eV wide, and another zero could have counted. Its energy hasn't been tested against measurement."], "structure": {"cell": {"a": 3.666, "b": 9.369, "c": 6.919}, "sites": [["Pd", "8f", 0, 0.1379, 0.0516], ["Ti", "4c", 0, 0.445, 0.25], ["Si", "4c", 0, 0.731, 0.25]], "relaxed_in": "r²SCAN", "starting_structure": "a calculated one from the Alexandria database"}, "values": {"unscreened_plasma_energy_of_free_electrons_eV": 3.45, "least_unscreened_plasma_energy_over_polarisations_eV": 2.76, "polarisation_of_plasmon_and_onset": "along a", "lowest_plasmon_eV": 17.85, "interband_onset_eV": null, "reflectance_percent": {"450 nm": 53, "550 nm": 57, "633 nm": 58, "650 nm": 58}, "permittivity_at_633_nm": {"ε1": 0.95, "ε2": 26}, "interband_ε2": {"0.5 eV": 34, "0.75 eV": 27, "1 eV": 31, "1.25 eV": 33, "1.5 eV": 33, "2 eV": 25, "3 eV": 16, "5 eV": 7.0}, "colour_CIELAB": {"L*": 80, "a*": 0, "b*": 3, "C*": 3}, "sunlight_absorbed_by_an_opaque_piece_percent": 43, "daylight_through_a_10_nm_film_percent": 19, "width_of_hyperbolic_range_eV": 0.0, "absorption_of_a_small_sphere_in_water_um2_per_um3": {"400 to 700 nm": 14, "700 to 1350 nm": 3.8}, "mean_interband_ε2_from_800_to_2500_nm": 31}, "ground_state": {"method": "r²SCAN", "program": "dft", "energy_above_hull_meV_per_atom": 94, "magnetic_order": "none"}, "notes_on_the_results": {"notes": ["The free electrons' plasma energy is 3.45 eV (3.8 along a, 2.8 along b and 3.7 along c). The plasmon is given for light polarised along a, where the crystal conducts best. That polarisation's ε₁ first rises through zero at 0.72 eV, but with an ε₂ of 21 that is too damped to count as a plasmon. The lowest zero that is sharp, or has little loss, is the plasmon at 17.85 eV.", "Up to 8 eV, the mean ε₂ of the transitions between bands has a local peak of 34 at 1.4 eV. For light polarised along a, the ε₂ of the transitions between bands is already over 1 at 0.3 eV, the lowest energy that is looked at, so no onset is given. A clear window, in which it stays under 1 just above the plasmon, is looked for only where the plasmon lies under 5 eV.", "At 633 nm, by axis, ε is 0.54 + 28i along a, −5.9 + 23i along b and 8.3 + 25i along c. Depending on the polarisation, it reflects 59% along a, 61% along b and 54% along c, a contrast of 8 points by the unrounded values.", "The absorption of a small sphere of it in water has no strong, clear peak between 0.5 and 5 eV, but rises to 71 μm² per μm³ by 5 eV. The sphere's plasmon needs ε₁ near −3.5 and a small ε₂.", "From 1.62 eV to 2.23 eV, ε₁ is negative for one polarisation and positive for another, and that is the widest of several such stretches. But to count as hyperbolic it has to be larger in size than ε₂ in both, and no such range is 0.05 eV wide. Within that stretch it comes nearest at 2.04 eV, where ε is −0.83 + 26i along a, −5.8 + 21i along b and 8.1 + 27i along c."]}, "run_times": {"this_property": ["r²SCAN single point with independent-particle optics (8 atoms, 540 k-points, 270-point k-mesh for the optics, 121 bands, k·p interpolation between the k-points): 1.8 min on 4 vCPUs (AMD EPYC)."]}}